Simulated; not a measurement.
{"formula": "Rb2Ag2NpTe4", "space_group": "C2/m", "property": "electric field gradients and quadrupole couplings", "method": {"name": "r²SCAN+rVV10", "program": "dft", "known_error": "In our tests on 74 crystals, none a known magnet or with a U, 83 quadrupole couplings lay typically 10% from the measured ones, but small ones can be far off, and in four salts with nearly degenerate d orbitals Fe's Mössbauer splittings were mostly 1.6 to 3 times too large."}, "notes": ["The gradients are for atoms at rest. Vzz is the tensor's principal value of largest size. A coupling is the size of eQVzz/h, for the isotope's tabulated quadrupole moment Q (Stone, IAEA, INDC(NDS)-0833, 2021). A site's number counts its element's sites in the structure's order.", "Spin–orbit coupling is left out, which can move the gradients at and beside Np and Te. In our tests it moved some heavy elements' by next to nothing, and Bi's in Bi₂Se₃ by over half.", "The gradients are those of the magnetic state, whose order, uneven filling of the orbitals or slight distortion can give a site a gradient or an asymmetry that the structure's symmetry forbids. Where it makes a site's atoms differ, the largest is given. An NQR line leaves out the hyperfine field of that order, which would split it.", "The remaining notes are on the crystal's structure and ground state.", "A partly filled 5f shell has several states in r²SCAN, and a calculation can end in one that is up to 0.1 eV per atom above the lowest, with another gap and another ranking of the magnetic orders.", "The ground state's moments on neptunium are the spins alone, without the orbital moments that spin–orbit coupling brings. The real moments on neptunium, and their order, may be quite different, or they may vanish.", "r²SCAN+rVV10 can choose the wrong magnetic order, or give one to a crystal that really has none."], "caution": "Some of these results are doubtful; see the notes after them.", "structure": {"cell": {"a": 16.308, "b": 4.492, "c": 8.615, "beta": 109.71}, "sites": [["Rb", "4i", 0.1335, 0, 0.571], ["Ag", "4i", 0.3156, 0, 0.0138], ["Np", "2a", 0, 0, 0], ["Te", "4i", 0.1951, 0, 0.1942], ["Te", "4i", 0.4866, 0, 0.2382]], "relaxed_in": "r²SCAN+rVV10", "starting_structure": "a calculated one from the Alexandria database"}, "values": {"sites": {"Rb": {"Vzz_1e21_V_per_m2": -1.43, "asymmetry": 0.04, "Vzz_axis": "at 58° to its shortest bond (to Te)", "isotope": "87Rb", "quadrupole_coupling_size_MHz": 4.62, "highest_NQR_line_MHz": 2.31}, "Ag": {"Vzz_1e21_V_per_m2": -0.98, "asymmetry": 0.37}, "Np": {"Vzz_1e21_V_per_m2": null}, "Te1": {"Vzz_1e21_V_per_m2": -12.6, "asymmetry": 0.83}, "Te2": {"Vzz_1e21_V_per_m2": 11.3, "asymmetry": 0.42}}}, "ground_state": {"method": "r²SCAN+rVV10", "program": "dft", "energy_above_hull_meV_per_atom": 0, "magnetic_order": "antiferromagnetic"}, "notes_on_the_results": {"notes": ["In 10²¹ V/m², Vzz comes out as −8.51 (asymmetry 0.95) at Np. That isn't given as a value, since the f shell may be partly filled, and this calculation can't be relied on for which of its orbitals are filled.", "Where the asymmetry is near 1, Vzz's sign and axis say little.", "The remaining notes are on the crystal's structure and ground state.", "The ground state's band edges weren't searched for again with spin–orbit coupling, so its gap with that may be too wide.", "In r²SCAN+rVV10, a gap as narrow as this crystal's is often half the real one, or less."]}, "run_times": {"this_property": ["r²SCAN+rVV10 single point with electric field gradients (18 atoms, 80 k-points, spin-polarised): 5.1 min on 16 vCPUs (Intel Xeon)."]}}